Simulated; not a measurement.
{"formula": "AgPbBiF6", "space_group": "P-31c", "property": "band gap", "method": {"name": "HSE06, without phonons or spin–orbit coupling, but for the values that name the coupling", "program": "dft", "known_error": "In our tests on ten halides of Tl or Pb, HSE06 without spin–orbit coupling missed the measured gap by 0.3 eV on average, either way."}, "notes": ["The change that spin–orbit coupling makes to the gap is from HSE06 made self-consistent with it.", "In our tests on five halides of Tl or Pb, HSE06's gap with the coupling was 0.4 to 1.0 eV narrower than the measured one."], "values": {"band_gap_eV": 4.58, "gap_type": "indirect", "valence_top_at": "Γ", "conduction_bottom_at": "M", "least_direct_gap_eV": 5.04, "least_direct_gap_at": "M", "band_gap_with_spin_orbit_eV": 4.0, "least_direct_gap_with_spin_orbit_eV": 4.06}, "structure": {"cell": {"a": 6.127, "c": 10.254}, "sites": [["Ag", "2c", "1/3", "2/3", 0.25], ["Pb", "2b", 0, 0, 0], ["Bi", "2d", "2/3", "1/3", 0.25], ["F", "12i", 0.0241, 0.3481, 0.6321]], "relaxed_in": "r²SCAN", "starting_structure": "a calculated one from the Alexandria database"}, "ground_state": {"method": "r²SCAN", "program": "dft", "energy_above_hull_meV_per_atom": 102, "band_gap_eV": 3.65, "band_gap_with_spin_orbit_eV": 3.12, "magnetic_order": "none"}, "run_times": {"this_property": ["HSE06 single point with band energies, 2 runs (18 atoms, 18 k-points): 42 s (bands at 3 k-points) and 46 s (bands at 2 k-points) on 16 vCPUs (Intel Xeon).", "HSE06+SOC single point with band energies (18 atoms, 18 k-points, bands at 2 k-points): 2.9 min on 32 vCPUs (Intel Xeon).", "Together these used 1.9 vCPU-hours."]}}